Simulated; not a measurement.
{"material": "Ge₀.₉₀₆₂₅Sn₀.₀₉₃₇₅/GaAs on GaAs(110)", "family": "junctions between semiconductors of different families", "design": {"substrate": "GaAs", "face": "110", "first": "Ge0.90625Sn0.09375", "second": "GaAs"}, "junction": "Ge₀.₉₀₆₂₅Sn₀.₀₉₃₇₅/GaAs on GaAs(110)", "substrate": "GaAs", "face": "110", "method": "VASP. Each layer is strained to the substrate's lattice and relaxed in r²SCAN+rVV10. Its band edges are HSE06's, plus the shift that spin–orbit coupling gives the valence edge in r²SCAN. A superlattice of the two, relaxed in r²SCAN, lines them up. An alloy's conduction edge is the centre of its lowest unfolded valley. Its valence edge comes from the centre of its cell's three top levels, split again by the standard three-band formula, with its parents' calculated splitting under this strain and the cell's own strength of spin–orbit coupling.", "check_against_measurements": {"summary": "Against 14 measured junctions between families, the barrier for holes missed by 0.38 eV on average and by up to 0.75. Ten have germanium or its tin alloy as one side, six of them from one laboratory, and all ten steps came out too large in size. Only two join a III–V to a II–VI, and both came out about 0.2 eV too small. The other two, with silicon and copper chloride, came out 0.6 eV too small, and silicon-rich layers were left out of these rules after that was seen. Ten were measured on (001), where the offset depends on the interface's make-up, and all were calculated on (110). Barriers for electrons missed by 0.34 on average, their changes were no better than predicting none, and the gaps weren't scored.", "properties": {"barrier for holes": {"bar": "missed, with values 0.38 eV off on average against a bar of 0.34, though its error in a change is 0.17 where predicting no change has 0.49", "least_change_taken_as_resolved": "0.65 eV"}}, "failed": {"barrier for electrons": "an error in a change of 0.34 eV, against a bar of 0.17 and 0.33 for predicting no change"}}, "limits": "The atoms are at rest and the interfaces abrupt. Each layer is taken as coherent and uniform, whether or not it could be grown so. This method's gaps are mostly too small, by up to about 0.3 eV in cubic III–V compounds, 0.5 in cubic II–VI ones and 0.9 in ZnO, so it can close a narrow gap that is really open. Real interfaces between families mix and dope each other, which is left out. Against the centre of the top levels in cells of 256 atoms, in r²SCAN without spin–orbit coupling, an alloy's valence edge was mostly within 0.04 eV, but up to 0.12 too low in alloys of very unlike anions, whose highest, partly localised level lay up to 0.18 above it. The small cell also mixes the valleys, so the conduction edge can lie 0.3 eV above the cell's lowest level, and is then uncertain by about 0.1.", "definition": "A barrier is the step in energy that a carrier meets in passing from the first layer into the second, as the mean of the superlattice's two interfaces. For electrons it is the second layer's conduction edge less the first's, and for holes the first layer's valence edge less the second's.", "barriers_eV": {"HSE06": {"electrons": 0.146, "holes": 0.795}, "HSE06 with spin–orbit coupling": {"electrons": 0.146, "holes": 0.793}}, "alignment_as_calculated": "of type I, with both carriers in the first layer, though its smaller barrier is near enough to zero for the method's error to change the type", "first_layer": {"material": "Ge0.90625Sn0.09375", "cell": "one special quasirandom structure of 32 atoms", "unstrained_a_by_Vegards_law_A": 5.733, "mean_strain_in_plane_percent": -1.43, "strain_along_growth_axis_percent": 0.88, "mean_tensile_stress_in_plane_GPa": -2.5, "mean_bond_lengths_A": {"Ge–Ge": 2.445, "Ge–Sn": 2.567, "Sn–Sn": 2.691}, "band_gap_eV": {"HSE06": 0.471, "HSE06 with spin–orbit coupling": 0.366}, "HSE06_valleys_above_conduction_edge_eV": {"L": [0.25, 0.24, 0.0, 0.0], "Γ": [0.1], "Δ": [0.43, 0.42, 0.24], "X": [0.59, 0.54, 0.31]}, "splitting_of_top_two_valence_bands_from_its_parents_under_this_strain_eV": 0.104, "small_cells_own_highest_level_above_the_valence_edge_eV": 0.015, "structure_before_relaxing": {"cell_A": [[7.992, 0.0, 0.0], [0.0, 11.302, 0.0], [0.0, 0.0, 8.178]], "symbols": ["Ge", "Ge", "Ge", "Ge", "Ge", "Ge", "Ge", "Ge", "Ge", "Ge", "Ge", "Ge", "Ge", "Ge", "Sn", "Ge", "Ge", "Ge", "Ge", "Ge", "Ge", "Ge", "Ge", "Ge", "Ge", "Ge", "Ge", "Ge", "Ge", "Sn", "Ge", "Sn"], "positions_A": [[0.0, 0.0, 1.022], [0.0, 1.413, 3.067], [1.998, 2.826, 3.067], [1.998, 4.238, 1.022], [0.0, 0.0, 5.111], [0.0, 1.413, 7.156], [1.998, 2.826, 7.156], [1.998, 4.238, 5.111], [0.0, 5.651, 1.022], [0.0, 7.064, 3.067], [1.998, 8.476, 3.067], [1.998, 9.889, 1.022], [0.0, 5.651, 5.111], [0.0, 7.064, 7.156], [1.998, 8.476, 7.156], [1.998, 9.889, 5.111], [3.996, 0.0, 1.022], [3.996, 1.413, 3.067], [5.994, 2.826, 3.067], [5.994, 4.238, 1.022], [3.996, 0.0, 5.111], [3.996, 1.413, 7.156], [5.994, 2.826, 7.156], [5.994, 4.238, 5.111], [3.996, 5.651, 1.022], [3.996, 7.064, 3.067], [5.994, 8.476, 3.067], [5.994, 9.889, 1.022], [3.996, 5.651, 5.111], [3.996, 7.064, 7.156], [5.994, 8.476, 7.156], [5.994, 9.889, 5.111]]}, "structure_after_relaxing": {"cell_A": [[7.992, 0.0, 0.0], [0.0, 11.302, 0.0], [0.0, 0.0, 8.179]], "symbols": ["Ge", "Ge", "Ge", "Ge", "Ge", "Ge", "Ge", "Ge", "Ge", "Ge", "Ge", "Ge", "Ge", "Ge", "Sn", "Ge", "Ge", "Ge", "Ge", "Ge", "Ge", "Ge", "Ge", "Ge", "Ge", "Ge", "Ge", "Ge", "Ge", "Sn", "Ge", "Sn"], "positions_A": [[-0.011, 0.052, 1.056], [-0.003, 1.447, 3.054], [1.979, 2.831, 3.052], [1.979, 4.2, 1.04], [0.062, 0.13, 5.083], [0.015, 1.431, 7.172], [1.998, 2.857, 7.172], [1.98, 4.207, 5.094], [0.002, 5.614, 1.039], [0.013, 7.034, 3.05], [1.995, 8.492, 3.061], [1.989, 9.98, 1.124], [-0.018, 5.638, 5.097], [-0.053, 6.959, 7.176], [1.92, 8.581, 7.148], [1.984, 9.991, 4.998], [4.014, 0.032, 1.042], [3.998, 1.453, 3.054], [6.01, 2.815, 3.066], [6.008, 4.186, 1.054], [3.932, 0.109, 5.095], [3.979, 1.428, 7.171], [5.992, 2.833, 7.156], [6.007, 4.186, 5.079], [3.989, 5.536, 1.125], [3.978, 7.028, 3.045], [5.992, 8.403, 2.982], [6.013, 9.897, 1.047], [4.007, 5.563, 5.002], [4.059, 6.948, 7.168], [6.084, 8.477, 7.258], [6.007, 9.886, 5.104]]}}, "second_layer": {"material": "GaAs", "cell": "four atoms", "unstrained_a_by_Vegards_law_A": 5.651, "mean_strain_in_plane_percent": 0.0, "strain_along_growth_axis_percent": -0.0, "mean_tensile_stress_in_plane_GPa": -0.0, "mean_bond_lengths_A": {"Ga–As": 2.447}, "band_gap_eV": {"HSE06": 1.412, "HSE06 with spin–orbit coupling": 1.304}, "HSE06_valleys_above_conduction_edge_eV": {"Γ": [-0.0], "L": [0.35, 0.35, 0.35, 0.35], "Δ": [0.62, 0.62, 0.62], "X": [0.65, 0.65, 0.65]}, "r2SCAN_splitting_of_top_two_valence_bands_eV": 0.0, "structure_before_relaxing": {"cell_A": [[3.996, 0.0, 0.0], [0.0, 5.651, 0.0], [0.0, 0.0, 3.996]], "symbols": ["Ga", "As", "Ga", "As"], "positions_A": [[0.0, 0.0, 0.999], [0.0, 1.413, 2.997], [1.998, 2.826, 2.997], [1.998, 4.238, 0.999]]}, "structure_after_relaxing": {"cell_A": [[3.996, 0.0, 0.0], [0.0, 5.651, 0.0], [0.0, 0.0, 3.996]], "symbols": ["Ga", "As", "Ga", "As"], "positions_A": [[0.0, 0.0, 0.999], [0.0, 1.413, 2.997], [1.998, 2.826, 2.997], [1.998, 4.238, 0.999]]}}, "superlattice_before_relaxing": {"cell_A": [[7.992, 0.0, 0.0], [0.0, 11.302, 0.0], [0.0, 0.0, 32.342]], "symbols": ["Ge", "Ge", "Ge", "Ge", "Ge", "Ge", "Ge", "Ge", "Ge", "Ge", "Ge", "Ge", "Ge", "Ge", "Sn", "Ge", "Ge", "Ge", "Ge", "Ge", "Ge", "Ge", "Ge", "Ge", "Ge", "Ge", "Ge", "Ge", "Ge", "Sn", "Ge", "Sn", "Ge", "Ge", "Ge", "Ge", "Ge", "Ge", "Ge", "Ge", "Ge", "Ge", "Ge", "Ge", "Ge", "Ge", "Sn", "Ge", "Ge", "Ge", "Ge", "Ge", "Ge", "Ge", "Ge", "Ge", "Ge", "Ge", "Ge", "Ge", "Ge", "Sn", "Ge", "Sn", "Ga", "As", "Ga", "As", "Ga", "As", "Ga", "As", "Ga", "As", "Ga", "As", "Ga", "As", "Ga", "As", "Ga", "As", "Ga", "As", "Ga", "As", "Ga", "As", "Ga", "As", "Ga", "As", "Ga", "As", "Ga", "As", "Ga", "As", "Ga", "As", "Ga", "As", "Ga", "As", "Ga", "As", "Ga", "As", "Ga", "As", "Ga", "As", "Ga", "As", "Ga", "As", "Ga", "As", "Ga", "As", "Ga", "As", "Ga", "As", "Ga", "As", "Ga", "As"], "positions_A": [[7.981, 0.052, 1.056], [7.989, 1.447, 3.054], [1.979, 2.831, 3.052], [1.979, 4.2, 1.04], [0.062, 0.13, 5.083], [0.015, 1.431, 7.172], [1.998, 2.857, 7.172], [1.98, 4.207, 5.094], [0.002, 5.614, 1.039], [0.013, 7.034, 3.05], [1.995, 8.492, 3.061], [1.989, 9.98, 1.124], [7.974, 5.638, 5.097], [7.938, 6.959, 7.176], [1.92, 8.581, 7.148], [1.984, 9.991, 4.998], [4.014, 0.032, 1.042], [3.998, 1.453, 3.054], [6.01, 2.815, 3.066], [6.008, 4.186, 1.054], [3.932, 0.109, 5.095], [3.979, 1.428, 7.171], [5.992, 2.833, 7.156], [6.007, 4.186, 5.079], [3.989, 5.536, 1.125], [3.978, 7.028, 3.045], [5.992, 8.403, 2.982], [6.013, 9.897, 1.047], [4.007, 5.563, 5.002], [4.059, 6.948, 7.168], [6.084, 8.477, 7.258], [6.007, 9.886, 5.104], [7.981, 0.052, 9.236], [7.989, 1.447, 11.233], [1.979, 2.831, 11.231], [1.979, 4.2, 9.22], [0.062, 0.13, 13.262], [0.015, 1.431, 15.351], [1.998, 2.857, 15.351], [1.98, 4.207, 13.273], [0.002, 5.614, 9.218], [0.013, 7.034, 11.23], [1.995, 8.492, 11.241], [1.989, 9.98, 9.304], [7.974, 5.638, 13.277], [7.938, 6.959, 15.355], [1.92, 8.581, 15.327], [1.984, 9.991, 13.178], [4.014, 0.032, 9.221], [3.998, 1.453, 11.233], [6.01, 2.815, 11.245], [6.008, 4.186, 9.233], [3.932, 0.109, 13.274], [3.979, 1.428, 15.35], [5.992, 2.833, 15.336], [6.007, 4.186, 13.258], [3.989, 5.536, 9.304], [3.978, 7.028, 11.224], [5.992, 8.403, 11.161], [6.013, 9.897, 9.227], [4.007, 5.563, 13.181], [4.059, 6.948, 15.348], [6.084, 8.477, 15.438], [6.007, 9.886, 13.283], [0.0, 0.0, 17.357], [0.0, 1.413, 19.355], [1.998, 2.826, 19.355], [1.998, 4.238, 17.357], [0.0, 0.0, 21.353], [0.0, 1.413, 23.351], [1.998, 2.826, 23.351], [1.998, 4.238, 21.353], [0.0, 0.0, 25.349], [0.0, 1.413, 27.347], [1.998, 2.826, 27.347], [1.998, 4.238, 25.349], [0.0, 0.0, 29.345], [0.0, 1.413, 31.343], [1.998, 2.826, 31.343], [1.998, 4.238, 29.345], [0.0, 5.651, 17.357], [0.0, 7.064, 19.355], [1.998, 8.476, 19.355], [1.998, 9.889, 17.357], [0.0, 5.651, 21.353], [0.0, 7.064, 23.351], [1.998, 8.476, 23.351], [1.998, 9.889, 21.353], [0.0, 5.651, 25.349], [0.0, 7.064, 27.347], [1.998, 8.476, 27.347], [1.998, 9.889, 25.349], [0.0, 5.651, 29.345], [0.0, 7.064, 31.343], [1.998, 8.476, 31.343], [1.998, 9.889, 29.345], [3.996, 0.0, 17.357], [3.996, 1.413, 19.355], [5.994, 2.826, 19.355], [5.994, 4.238, 17.357], [3.996, 0.0, 21.353], [3.996, 1.413, 23.351], [5.994, 2.826, 23.351], [5.994, 4.238, 21.353], [3.996, 0.0, 25.349], [3.996, 1.413, 27.347], [5.994, 2.826, 27.347], [5.994, 4.238, 25.349], [3.996, 0.0, 29.345], [3.996, 1.413, 31.343], [5.994, 2.826, 31.343], [5.994, 4.238, 29.345], [3.996, 5.651, 17.357], [3.996, 7.064, 19.355], [5.994, 8.476, 19.355], [5.994, 9.889, 17.357], [3.996, 5.651, 21.353], [3.996, 7.064, 23.351], [5.994, 8.476, 23.351], [5.994, 9.889, 21.353], [3.996, 5.651, 25.349], [3.996, 7.064, 27.347], [5.994, 8.476, 27.347], [5.994, 9.889, 25.349], [3.996, 5.651, 29.345], [3.996, 7.064, 31.343], [5.994, 8.476, 31.343], [5.994, 9.889, 29.345]]}, "superlattice_after_relaxing": {"cell_A": [[7.992, 0.0, 0.0], [0.0, 11.302, 0.0], [0.0, 0.0, 32.342]], "symbols": ["Ge", "Ge", "Ge", "Ge", "Ge", "Ge", "Ge", "Ge", "Ge", "Ge", "Ge", "Ge", "Ge", "Ge", "Sn", "Ge", "Ge", "Ge", "Ge", "Ge", "Ge", "Ge", "Ge", "Ge", "Ge", "Ge", "Ge", "Ge", "Ge", "Sn", "Ge", "Sn", "Ge", "Ge", "Ge", "Ge", "Ge", "Ge", "Ge", "Ge", "Ge", "Ge", "Ge", "Ge", "Ge", "Ge", "Sn", "Ge", "Ge", "Ge", "Ge", "Ge", "Ge", "Ge", "Ge", "Ge", "Ge", "Ge", "Ge", "Ge", "Ge", "Sn", "Ge", "Sn", "Ga", "As", "Ga", "As", "Ga", "As", "Ga", "As", "Ga", "As", "Ga", "As", "Ga", "As", "Ga", "As", "Ga", "As", "Ga", "As", "Ga", "As", "Ga", "As", "Ga", "As", "Ga", "As", "Ga", "As", "Ga", "As", "Ga", "As", "Ga", "As", "Ga", "As", "Ga", "As", "Ga", "As", "Ga", "As", "Ga", "As", "Ga", "As", "Ga", "As", "Ga", "As", "Ga", "As", "Ga", "As", "Ga", "As", "Ga", "As", "Ga", "As", "Ga", "As"], "positions_A": [[7.995, 0.006, 1.067], [7.999, 1.537, 2.985], [1.986, 2.947, 3.027], [1.999, 4.27, 0.984], [0.057, 0.237, 5.036], [0.015, 1.519, 7.138], [1.998, 2.942, 7.158], [1.977, 4.287, 5.083], [0.013, 5.677, 1.061], [0.016, 7.123, 3.048], [1.994, 8.579, 3.04], [2.001, 9.903, 0.992], [7.969, 5.713, 5.077], [7.938, 7.047, 7.145], [1.921, 8.671, 7.112], [1.979, 10.094, 4.965], [3.991, 0.022, 1.089], [3.985, 1.543, 3.03], [6.002, 2.915, 3.017], [5.991, 4.291, 1.004], [3.934, 0.202, 5.071], [3.978, 1.514, 7.148], [5.99, 2.918, 7.143], [6.01, 4.247, 5.058], [3.981, 5.685, 1.024], [3.975, 7.123, 2.998], [5.993, 8.489, 2.963], [5.988, 9.91, 0.984], [4.011, 5.628, 4.939], [4.059, 7.031, 7.105], [6.083, 8.566, 7.236], [6.01, 9.978, 5.08], [7.981, 0.136, 9.196], [7.989, 1.533, 11.192], [1.98, 2.92, 11.216], [1.98, 4.29, 9.202], [0.06, 0.223, 13.223], [0.021, 1.465, 15.335], [2.0, 2.894, 15.29], [1.981, 4.312, 13.251], [0.002, 5.704, 9.187], [0.012, 7.122, 11.194], [1.993, 8.579, 11.225], [1.988, 10.061, 9.28], [7.974, 5.741, 13.241], [7.94, 6.984, 15.356], [1.928, 8.602, 15.286], [1.982, 10.082, 13.168], [4.011, 0.117, 9.19], [3.998, 1.539, 11.196], [6.01, 2.906, 11.223], [6.005, 4.28, 9.21], [3.932, 0.2, 13.233], [3.976, 1.461, 15.329], [5.993, 2.854, 15.262], [6.007, 4.287, 13.234], [3.987, 5.635, 9.258], [3.978, 7.12, 11.186], [5.993, 8.495, 11.15], [6.011, 9.984, 9.208], [4.007, 5.669, 13.151], [4.058, 6.954, 15.379], [6.079, 8.498, 15.404], [6.006, 9.974, 13.281], [-0.007, 0.041, 17.345], [-0.009, 1.319, 19.425], [1.991, 2.704, 19.394], [1.977, 4.144, 17.411], [0.0, -0.105, 21.401], [0.0, 1.328, 23.383], [1.998, 2.741, 23.365], [2.001, 4.16, 21.367], [-0.0, -0.081, 25.383], [0.0, 1.334, 27.38], [1.997, 2.743, 27.364], [1.998, 4.15, 25.366], [-0.002, -0.087, 29.372], [-0.005, 1.362, 31.36], [1.997, 2.786, 31.401], [1.997, 4.147, 29.362], [-0.008, 5.58, 17.338], [-0.001, 6.974, 19.361], [1.997, 8.388, 19.392], [1.99, 9.95, 17.497], [0.003, 5.575, 21.373], [0.002, 6.977, 23.381], [1.998, 8.388, 23.391], [2.001, 9.792, 21.395], [0.001, 5.562, 25.378], [0.001, 6.978, 27.378], [1.998, 8.393, 27.364], [1.998, 9.81, 25.375], [-0.0, 5.56, 29.379], [-0.001, 7.03, 31.354], [1.999, 8.455, 31.383], [1.997, 9.81, 29.352], [4.011, 0.014, 17.316], [4.008, 1.324, 19.39], [6.003, 2.72, 19.406], [6.014, 4.115, 17.395], [3.996, -0.094, 21.382], [3.997, 1.329, 23.375], [5.995, 2.743, 23.367], [5.993, 4.172, 21.375], [3.997, -0.081, 25.378], [3.996, 1.334, 27.38], [5.995, 2.743, 27.366], [5.995, 4.151, 25.369], [3.997, -0.086, 29.376], [4.0, 1.363, 31.368], [5.994, 2.803, 31.413], [5.994, 4.148, 29.364], [4.002, 5.495, 17.465], [3.999, 6.975, 19.408], [5.997, 8.391, 19.38], [6.014, 9.874, 17.414], [3.994, 5.579, 21.409], [3.995, 6.979, 23.405], [5.994, 8.386, 23.38], [5.992, 9.794, 21.383], [3.996, 5.56, 25.388], [3.995, 6.98, 27.377], [5.994, 8.39, 27.354], [5.995, 9.808, 25.366], [3.996, 5.556, 29.365], [3.996, 7.03, 31.326], [5.992, 8.462, 31.374], [5.994, 9.807, 29.339]]}, "run_times": ["r²SCAN+rVV10 relaxation of a strained layer in VASP, 2 runs (4 to 32 atoms): 31 to 2,312 s each on 16 vCPUs (AMD EPYC).", "r²SCAN and HSE06 levels of a strained layer in VASP, 2 runs (4 to 32 atoms): 118 to 4,309 s each on 16 vCPUs (AMD EPYC).", "r²SCAN levels of a strained layer, without and with spin–orbit coupling, in VASP, 2 runs (4 to 32 atoms): 30 to 1,283 s each on 16 vCPUs (AMD EPYC).", "r²SCAN relaxation of the superlattice in VASP (128 atoms): 2,821 s on 60 vCPUs (AMD EPYC)."]}